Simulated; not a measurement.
{"title": "GaCl₂* + H* → GaCl* + HCl(g), at two bonded surface atoms (Al–H and N–GaCl₂) on AlN(10-10)", "sort": "elimination from an adsorbed fragment", "process": "epitaxy on AlN from the vapour, or its doping, pretreatment or contamination", "equation": "GaCl₂* + H* → GaCl* + HCl(g)", "surface": "AlN(10-10): the unreconstructed m-plane. It is clean but for the reacting site. The site is two bonded surface atoms (Al and N), of which the first bears H and the second GaCl₂. In the equation, * marks a group on the surface.", "series": [{"series": "elimination from an adsorbed fragment, as the reaction changes (crystal: AlN; face: (10-10); cover of the other sites: none; site: two bonded surface atoms; group's atom: the anion)", "what_changes": "the reaction", "here": "GaCl₂* + H* → GaCl* + HCl(g), at two bonded surface atoms (Al–H and N–GaCl₂)"}, {"series": "elimination from an adsorbed fragment, as the crystal changes (reaction: GaCl₂* + H* → GaCl* + HCl(g); face: (10-10); cover of the other sites: none; site: two bonded surface atoms; group's atom: the anion)", "what_changes": "the crystal", "here": "AlN, at two bonded surface atoms (Al–H and N–GaCl₂)"}], "method": {"slab": "The slab has 6 atomic layers, and was built at the bulk's r²SCAN+rVV10 lattice constants. Its lowest two layers are held, as is the underside's ending of H. The top's reconstruction and cover were chosen, and weren't tested against others. For this record DFT relaxed all but the 48 held atoms of the slab's 116 (Al₄₈GaN₄₈H₁₇Cl₂), in a periodic cell of 12.42 by 9.95 Å at 90° (1.23 nm²) that is 25 Å high. Any DFT that went into making the slab beforehand, as for its lattice constants, was done in our DFT code, another plane-wave PAW code.", "dft": "Plane-wave PAW DFT in VASP 6.6.1, with a cutoff of 500 eV, a 2×2 mesh of k-points shifted from Γ by 0.5 and 0.5 of a step, Gaussian smearing of 0.02 eV and a dipole correction. Each gas is one molecule in a box, at the same cutoff. The PAW datasets are VASP's Al, Cl_h, Ga_d, H_GW and N_GW_new, whose projectors are applied in real space on slabs. Structures were converged on r²SCAN+rVV10's own forces, to 0.03 eV/Å unless a doubt says otherwise, by our optimiser, in which a learned potential only chooses the next point, or for some of this step's minima by a preconditioned L-BFGS on DFT's forces alone. Each energy is then a single point from a fresh start, with its total moment held at a whole number. Where a closed shell on a slab had orbitals that polarise easily, or a narrow gap, a start with opposed moments was tried too, and a triplet if that won, if the gap was narrow or, in r²SCAN+rVV10, if one atom had filled and empty levels close together. A molecule with a small gap was tried at other total moments. Other methods began from r²SCAN+rVV10's moments, and on a slab kept an open shell's total. The lowest state is given, and that search can miss a lower one. The values in HSE06-D3(BJ), rev-vdW-DF2 and RPBE are such single points on r²SCAN+rVV10's structures, and not those methods' own minima or saddles. RPBE has no dispersion term, so can put a state that dispersion binds, as it does a large adsorbed molecule, far too high. Short launches in RPBE start each run, seed its spins, and print the charges of r²SCAN+rVV10's orbitals, which they then hold still. Their energies and forces, of which VASP can warn, aren't used.", "search": "Paths were searched with the potential PET-MAD (PET-MAD-S 1.6, learned from r²SCAN without spin), with D3(BJ) added. From 2 choices of reacting atoms it relaxed 109 poses with the bonds half made, tried to climb from 21 of them to saddles, and drove the bonds from 10 other starts, and found 21 paths, repeats included. 6 of the lowest paths were then tried in DFT. The record gives one that runs downhill from the gas if there is one, and otherwise the lowest, preferring those without side reactions. Each saddle has a negative curvature in DFT, and was followed down on both sides. A lower path, or another reaction altogether, may exist. For the starting surface, DFT also began from a like step's form, with this step's elements put in and relaxed on a learned potential.", "zero_point_terms": "They are harmonic, from the vibrations of 9 atoms at and around the reacting bonds, with all the others held. Each is for r²SCAN+rVV10's own states, and needn't suit a method whose value is between others. DFT's are from central differences of 0.03 Å, which soften the turning of an X–H, so that a free H₂'s or HF's reads up to about 200i cm⁻¹. "}, "known_errors": ["This sort of step hasn't been checked against measurements. Where 17 of our saddles' energies from the gas were set against experiments, mostly for small molecules on silicon and metals, r²SCAN+rVV10 was off by 0.38 eV on average (70% of their mean size), and too low in 16. On the same structures the error was 0.30 eV (55%) in rev-vdW-DF2, 0.28 eV (51%) in RPBE. These checks, and any counts of repeated searches, are from calculations in our DFT code, another code. On our DFT code's structures for 81 cases, VASP's barriers and energies differed from that code's by a mean 0.016 eV in r²SCAN+rVV10 (1.4% of their mean size), by 0.009 eV or less in HSE06-D3(BJ) and RPBE (under 1%), and by 0.031 eV in rev-vdW-DF2 (3%). In the 38 quickest of 64 cases that were repeated whole, r²SCAN+rVV10's values differed by a median 0.013 eV (1%). But three of those searches ended with another path or site, and had values up to fourfold, or 1.5 eV, apart.", "In 94 random steps of this kind, a second search with two to four times the tries found a path more than 0.1 eV lower, or one with no barrier, in 6, where barriers averaged 1.0 eV. Six slower ones hadn't ended, and neither search can find a mechanism that wasn't among its routes.", "In our DFT code, a finer k-mesh moved barriers and reaction energies by under 0.01 eV on average (under 1%), and by 0.17 eV at most.", "Energies are electronic ones, extrapolated to no smearing, with no zero-point, thermal or entropy terms and no spin–orbit coupling. They hold for this slab and coverage, and the slab's size wasn't varied for this case."], "doubts": ["Some of these results are doubtful; see the notes after them."], "reacting_bonds": {"site_and_mechanism": "the group's Cl leaves with the other site's H", "bonds_to_form": ["Cl115–H113"], "bonds_to_break": ["Ga114–Cl115", "Al2–H113"]}, "outcome": "Two saddles were found on the path. After that the atoms had to be dragged into the product's bonding, and fell out of it when they were let go, so the path's end is no minimum. The path's end lies 1.00 eV above saddle 1, so the whole step needs more than its barrier. The path's largest rise is from intermediate 1 to the products apart.", "values": [{"quantity": "barrier, for a part of the step", "definition": "The energy of saddle 1 less that of the surface before the step. It's the path's largest rise from a minimum to a later saddle. The path itself starts 0.30 eV above the latter, and no barrier between those two was calculated.", "eV": {"r²SCAN+rVV10": 0.43, "HSE06-D3(BJ)": 0.44, "rev-vdW-DF2": 0.46, "RPBE": 0.32}, "agreement": "The slab's 3 methods with dispersion span 0.03 eV, or 7% of r²SCAN+rVV10's value.", "zero_point_term_to_add_eV": {"r²SCAN+rVV10": -0.03}}, {"quantity": "largest rise", "definition": "Each method's own largest rise from one state to a later one, between the reactants and the products, among the states that it calculated. In r²SCAN+rVV10 it's from intermediate 1 to the products apart.", "eV": {"r²SCAN+rVV10": 2.26, "HSE06-D3(BJ)": 2.24, "rev-vdW-DF2": 1.91, "RPBE": 1.46}, "agreement": "The slab's 3 methods with dispersion span 0.35 eV, or 15% of r²SCAN+rVV10's value.", "zero_point_term_to_add_eV": {"r²SCAN+rVV10": -0.06}}, {"quantity": "reaction energy"}], "notes": ["Where two minima follow each other on the path, the saddle between them wasn't located. They can differ in conformation or in bonding.", "A separate search over sites and conformers found no product of this equation alone that lies more than 0.05 eV below this path's.", "No rate is given, since the barrier or the vibrations that were calculated don't support one.", "HSE06-D3(BJ)'s exact exchange is on VASP's coarser grid (PRECFOCK = Fast). "], "states": {"about": "All of these are r²SCAN+rVV10's, unless a key names another method. An atom's number is its place in the cell, and a bonded neighbour is any atom within about 1.3 times the sum of the covalent radii, which at a saddle can be a mere contact. Energies count from the surface before the step, with any arriving gas far away. An imaginary wavenumber is from DFT's curvature along a direction that the optimiser's model gave, so its size is roughly a lower limit. Stiff vibrations are the harmonic ones above 1300 cm⁻¹, of the atoms around the reacting bonds alone. A slab's gap and edges are those of the whole thin slab at its k-points, surface states and underside included, so they aren't the material's own. Those points omit Γ, so they can overstate even the slab's gap, and serve only to compare states. Where a molecule has no bound empty level, its LUMO is a state of its box. The dipole is the whole cell's, and is positive where its positive end is on top. Bader's charges are from VASP's smooth valence density, in basins that critic2 found, and in tests lay up to 0.23 e from those of our DFT code (about 6% of Si's, and 10% of H's). ", "in_order": [{"state": "the surface before the step", "is": "a minimum", "energy_eV": 0.0, "lengths_Å": {"Cl115–H113": 5.22, "Ga114–Cl115": 2.27, "Al2–H113": 1.59}, "stiff_vibrations_per_cm": [1888], "bonded_neighbours_Å": {"Al2": "H113 1.59, N22 1.89, N23 1.90, N6 1.96", "H113": "Al2 1.59", "Ga114": "N7 1.94, N6 1.98, Cl115 2.27, Cl116 2.30", "Cl115": "Ga114 2.27, Al11 2.58"}, "bader_charges_e": {"Al2": 2.35, "H113": -0.74, "Ga114": 1.55, "Cl115": -0.67}, "gap_eV": {"r²SCAN+rVV10": 2.55, "HSE06-D3(BJ)": 3.41}, "band_edges_from_the_vacuum_eV": {"r²SCAN+rVV10": {"highest_filled": -5.75, "lowest_empty": -3.2}, "HSE06-D3(BJ)": {"highest_filled": -6.25, "lowest_empty": -2.84}}, "dipole_e_Å": 0.85}, {"state": "the path's start", "is": "a minimum", "energy_eV": 0.3, "lengths_Å": {"Cl115–H113": 4.28, "Ga114–Cl115": 2.39, "Al2–H113": 1.68}, "other_bonds_since_the_reactants": "Al10–Cl115 formed, and Al3–Cl116, N7–Ga114 and Al11–Cl115 parted"}, {"state": "saddle 1", "is": "a saddle", "energy_eV": 0.43, "lengths_Å": {"Cl115–H113": 3.75, "Ga114–Cl115": 2.36, "Al2–H113": 2.22}, "angles_deg": {"Ga114–Cl115–H113": 17, "Al2–H113–Cl115": 102}, "imaginary_wavenumber_per_cm": 264, "stiff_vibrations_per_cm": [1596], "bonded_neighbours_Å": {"Al2": "N22 1.82, N23 1.83, N6 1.85", "H113": "Ga114 1.66", "Ga114": "H113 1.66, N6 1.90, Cl116 2.15, Cl115 2.36", "Cl115": "Ga114 2.36, Al10 2.37"}, "bader_charges_e": {"Al2": 2.37, "H113": -0.48, "Ga114": 1.48, "Cl115": -0.72}, "gap_eV": {"r²SCAN+rVV10": 2.84, "HSE06-D3(BJ)": 3.67}, "dipole_e_Å": 0.65, "other_bonds_since_the_reactants": "Al10–Cl115 formed, and Al3–Cl116, N7–Ga114 and Al11–Cl115 parted"}, {"state": "intermediate 1", "is": "a minimum", "energy_eV": -0.74, "lengths_Å": {"Cl115–H113": 3.0, "Ga114–Cl115": 2.39, "Al2–H113": 3.99}, "stiff_vibrations_per_cm": [2094], "bonded_neighbours_Å": {"Al2": "N23 1.84, N22 1.85, N6 1.91, Cl116 2.23", "H113": "Ga114 1.52", "Ga114": "H113 1.52, N6 1.87, Cl115 2.39, Cl116 2.56", "Cl115": "Al10 2.30, Ga114 2.39"}, "bader_charges_e": {"Al2": 2.41, "H113": -0.25, "Ga114": 1.39, "Cl115": -0.74}, "gap_eV": {"r²SCAN+rVV10": 3.12, "HSE06-D3(BJ)": 3.9}, "dipole_e_Å": 0.89, "other_bonds_since_the_reactants": "Al2–Cl116, Al10–Cl115 and H113–Ga114 formed, and Al3–Cl116, N7–Ga114 and Al11–Cl115 parted"}, {"state": "saddle 2", "is": "a saddle", "energy_eV": -0.72, "lengths_Å": {"Cl115–H113": 2.99, "Ga114–Cl115": 2.47, "Al2–H113": 4.03}, "angles_deg": {"Ga114–Cl115–H113": 30, "Al2–H113–Cl115": 88}, "stiff_vibrations_per_cm": [2088], "bonded_neighbours_Å": {"Al2": "N23 1.85, N22 1.86, N6 1.91, Cl116 2.19", "H113": "Ga114 1.52", "Ga114": "H113 1.52, N6 1.90, Cl115 2.47, Cl116 2.71", "Cl115": "Al10 2.26, Ga114 2.47"}, "bader_charges_e": {"Al2": 2.41, "H113": -0.25, "Ga114": 1.38, "Cl115": -0.76}, "gap_eV": {"r²SCAN+rVV10": 2.95, "HSE06-D3(BJ)": 3.75}, "dipole_e_Å": 0.76, "other_bonds_since_the_reactants": "Al2–Cl116, Al10–Cl115 and H113–Ga114 formed, and Al3–Cl116, N7–Ga114 and Al11–Cl115 parted"}, {"state": "intermediate 2", "is": "a minimum", "energy_eV": -0.73, "lengths_Å": {"Cl115–H113": 2.97, "Ga114–Cl115": 2.5, "Al2–H113": 4.03}, "other_bonds_since_the_reactants": "Al2–Cl116, N5–Ga114, Al10–Cl115 and H113–Ga114 formed, and Al3–Cl116, N7–Ga114, Al11–Cl115 and Ga114–Cl116 parted"}, {"state": "the path's end", "is": "no minimum, but the point to which the atoms were dragged", "energy_eV": 1.43, "lengths_Å": {"Cl115–H113": 1.29, "Ga114–Cl115": 3.72, "Al2–H113": 5.6}, "other_bonds_since_the_reactants": "Al2–Cl116 formed, and Al3–Cl116, N7–Ga114 and Al11–Cl115 parted"}, {"state": "the surface after the step", "is": "a minimum", "bonded_neighbours_Å": {"Al2": "N6 1.86, N23 1.87, N22 1.87, Cl116 2.21", "Ga114": "N6 1.98, Cl116 2.69"}, "bader_charges_e": {"Al2": 2.41, "Ga114": 0.6}, "gap_eV": {"r²SCAN+rVV10": 2.99, "HSE06-D3(BJ)": 3.58}, "band_edges_from_the_vacuum_eV": {"r²SCAN+rVV10": {"highest_filled": -5.92, "lowest_empty": -2.93}, "HSE06-D3(BJ)": {"highest_filled": -6.27, "lowest_empty": -2.68}}, "dipole_e_Å": 0.75, "other_bonds_since_the_reactants": "Al2–Cl116 formed, and Al3–Cl116 and N7–Ga114 parted"}, {"state": "the leaving gas", "is": "a molecule of HCl", "lengths_Å": {"Cl115–H113": 1.28}, "stiff_vibrations_per_cm": [2973], "bonded_neighbours_Å": {"H113": "Cl115 1.28", "Cl115": "H113 1.28"}, "bader_charges_e": {"H113": 0.3, "Cl115": -0.3}, "homo_lumo_gap_eV": {"r²SCAN+rVV10": 7.79, "HSE06-D3(BJ)": 8.3}}]}, "structures": {"about": "Positions in Å of the reacting groups and the atoms that hold them, with the vacuum along +z. The slab is periodic in its plane, so two bonded atoms may be printed a cell apart. The minima and saddles are r²SCAN+rVV10's.", "the path's start": "Al2 4.65 2.40 13.72; N6 4.70 4.32 13.67; Al10 4.65 7.57 13.71; N22 3.10 1.86 12.87; N23 6.20 1.86 12.86; H113 4.67 2.44 15.40; Ga114 5.14 4.40 15.47; Cl115 4.58 6.69 15.86; Cl116 6.22 4.07 17.25", "saddle 1": "Al2 4.62 2.47 13.60; N6 4.70 4.32 13.67; Al10 4.62 7.55 13.73; N22 3.09 1.85 12.86; N23 6.19 1.85 12.90; H113 4.00 2.87 15.70; Ga114 4.75 4.34 15.57; Cl115 4.20 6.62 15.87; Cl116 6.44 4.21 16.89", "saddle 2": "Al2 4.65 2.40 13.72; N6 4.57 4.30 13.76; Al10 4.64 7.57 13.71; N22 3.11 1.86 12.83; N23 6.21 1.87 12.87; H113 2.86 4.45 16.70; Ga114 3.60 4.55 15.38; Cl115 4.44 6.83 15.83; Cl116 4.48 2.03 15.87", "the surface after the step": "Al2 4.66 2.48 13.74; N6 4.66 4.34 13.70; Al10 4.66 7.58 13.53; N22 3.12 1.87 12.88; N23 6.19 1.87 12.87; Ga114 4.68 4.90 15.61; Cl116 4.68 2.22 15.93"}, "notes_on_the_results": {"doubts": ["As relaxed, the path's start differs from the surface as it was built and described: it has gained 1 Al–Cl bond.", "As relaxed, the surface differs from the surface as it was built and described: it has gained 1 Al–Cl bond and 1 N–Ga bond.", "This or another case's search met a form of the surface 0.30 eV below the one that it began from, and energies count from the lower. A state that doesn't share that form may be too high by about as much."]}, "run_times": ["relaxations with the learned potential PET-MAD and D3(BJ) (116 atoms): 84 s on 8 vCPUs (Intel Xeon).", "search for the step's paths with the learned potential PET-MAD and D3(BJ) (116 atoms): 3,281 s on 16 vCPUs (Intel Xeon).", "r²SCAN+rVV10 relaxation in VASP, with the learned potential PET-MAD choosing the steps, 4 runs (114 to 116 atoms): 400 to 1,509 s each on 32 vCPUs (AMD EPYC, Intel Xeon).", "r²SCAN+rVV10 single point in VASP, after a rough start in RPBE, 13 runs (114 to 116 atoms): 323 to 3,941 s each on 32 vCPUs (AMD EPYC, Intel Xeon).", "r²SCAN+rVV10 search for saddles and their ends in VASP, with the learned potential PET-MAD choosing the steps (116 atoms): 34,478 s on 32 vCPUs (AMD EPYC).", "r²SCAN+rVV10 relaxation in VASP, by a preconditioned L-BFGS, 2 runs (116 atoms): 882 to 2,518 s each on 32 vCPUs (Intel Xeon).", "r²SCAN+rVV10 relaxation of a molecule in VASP, with the learned potential PET-MAD choosing the steps (2 atoms): 62 s on 8 vCPUs (AMD EPYC).", "r²SCAN+rVV10 single point of a molecule in VASP, after a rough start in RPBE (2 atoms): 107 s on 8 vCPUs (AMD EPYC).", "rev-vdW-DF2 single point of a molecule in VASP, after a rough start in RPBE (2 atoms): 38 s on 8 vCPUs (AMD EPYC).", "RPBE single point of a molecule in VASP, after a rough start in RPBE (2 atoms): 17 s on 8 vCPUs (AMD EPYC).", "HSE06-D3(BJ) single point of a molecule in VASP, after a rough start in RPBE (2 atoms): 23 s on 8 vCPUs (AMD EPYC).", "rev-vdW-DF2 single point in VASP, after a rough start in RPBE, 5 runs (114 to 116 atoms): 344 to 560 s each on 16 vCPUs (AMD EPYC, Intel Xeon).", "RPBE single point in VASP, after a rough start in RPBE, 5 runs (114 to 116 atoms): 271 to 450 s each on 16 vCPUs (AMD EPYC, Intel Xeon).", "HSE06-D3(BJ) single point in VASP, after a rough start in RPBE, 5 runs (114 to 116 atoms): 1,664 to 4,177 s each on 32 vCPUs (AMD EPYC, Intel Xeon).", "r²SCAN+rVV10 force constants by finite differences in VASP, 5 runs (114 to 116 atoms): 5,416 to 11,728 s each on 32 vCPUs (AMD EPYC, Intel Xeon).", "r²SCAN+rVV10 force constants by finite differences in VASP (2 atoms): 306 s on 8 vCPUs (AMD EPYC).", "search for the lowest product with the learned potential PET-MAD and D3(BJ) (116 atoms): 159 s on 16 vCPUs (Intel Xeon)."]}